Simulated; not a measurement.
{"property": "capture of carriers at a defect's level", "host": "α-Al₂O₃", "formula": "Al2O3", "space_group": "R-3c", "defect": "an interstitial Rh", "symbol": "Rh_i", "level": "(+3/+2)", "method": "Every value is calculated by DFT, and not measured, in our plane-wave PAW DFT code. Each is under its method's name: the screened hybrid HSE06; DD-r²SCAN, which is r²SCAN with a share of 1/ε∞ = 0.322 of unscreened exact exchange; the middle-range hybrid HISS; or plain r²SCAN, whose gap is too narrow. The cell has 190 sites, on r²SCAN's lattice, with one mean-value k-point and smooth cutoffs centred on 510 eV (HSE06 and HISS) and 540 eV (DD-r²SCAN and r²SCAN). Each charge's start came from a search of many sites, shapes and spins in r²SCAN and HSE06. HSE06 relaxed those starts. To find two states that a downhill path joins, one charge's structure is then given the other charge and relaxed. Each method relaxed both states at those spins, and followed each along the line through the minima, with closed shells kept unpolarised. Lower electronic states were searched for at both minima's structures, and not at the other points. The points take a looser SCF tolerance than the default, which moved a test's energy by under 0.2 meV. Where the carrier leaves its orbital on the defect, the difference of the two curves is extended as a straight line. Levels have Kumagai and Oba's correction (Phys. Rev. B 89, 195205), and count from that method's own band edges. The ions beyond the cell are added, as a second vibration that a point charge displaces, to the relaxation energies, Huang–Rhys factors, light, barriers and cross-sections. Cross-sections follow Alkauskas, Yan and Van de Walle (Phys. Rev. B 90, 075202), on each method's anharmonic curves. All take HSE06's electron–phonon coupling with the bands within 26 meV of the edge, uncorrected for the cell's charge, and a point charge's Sommerfeld factor at HSE06's harmonic mean mass. That analysis is by our own code. There is no spin–orbit coupling, dispersion term, vibrational entropy or narrowing of the gap by vibrations.", "lab_check": {"result": "This kind missed most of the marks that were set before it was compared with measurements. Only its levels passed. The figures are HSE06's, mostly for Si, Ge and GaN, and no gate oxide or silicon nitride was checked.", "levels": "Passed in HSE06 and DD-r²SCAN, and missed in the other two. 55 of 57 were found, and missed by 0.13 eV on average (10% of the gap), and by up to 0.67. DD-r²SCAN's missed by 0.13, HISS's by 0.18 and r²SCAN's by 0.28. Differences within a host missed by 0.14 eV, which is 90% of their mean size, though those over 0.2 eV had the right sign in 93% of pairs. The only three in oxides (Ga₂O₃ and ZnO) were all about 0.4 eV too shallow (34 to 71% of their depth). HSE06's gaps of GaN and AlN are 8% too narrow, and the other hybrids' 5 to 16% too wide. Oxides' gaps may be further off.", "relaxation_energies": "Missed. 20 were too large by 0.17 eV on average (53% of the measured mean), as an offset and not a factor, and the other hybrids' were larger still. In GaN about 0.07 eV of that comes from how the measured ones are defined. Changes within a host were good to 28%, and those over 0.1 eV had the right sign in 96% of pairs. Ten phonon energies were 37% too low, largely as they leave out the ions beyond the cell.", "light": "Missed. All 16 energies were too low, by 0.45 eV on average (17%; DD-r²SCAN's missed by 12% and HISS's by 11%) and by up to 1.3 in ZnO, though changes over 0.2 eV within a host all had the right sign. Ten widths in GaN were within 11% on average, but their order was unreliable.", "cross_sections": "Missed badly. 30 of 44 got a value. The 16 that release under three times their relaxation energy were off by a median factor of 10, and by up to 10⁵. The other 14 were off by a median factor of about 6,000, and by up to 10¹⁰ or more, nearly all too low, as were all 7 at attractive centres.", "barriers": "Missed. The cross-sections' own had a value for only 11, which missed by 0.02 eV on average, or as much as their size. Of the 16 classical barriers on the curves, 8 were under 0.1 eV, and the rest were 0.12 to 2.3 eV. So a high barrier or a small cross-section here doesn't show that the real capture is slow."}, "known_error": "A random sample, of 69 levels of 25 defects, was repeated in HSE06 in a cell about twice as large, at one k-point. In gaps over 2 eV the levels moved by 0.3% of the gap on average, the relaxation energies by 1.5% of their mean and the barriers by 5% of theirs. In narrower gaps those were 1.3%, 7% and 27%, the last mostly in a few cases. Cross-sections typically moved under twofold, but at worst by over 10⁵ (in Ge). By the later, fuller set of those repeats, about one in nine distances between the minima, and one in seven Huang–Rhys factors, moved by 10% or more. Searching 26 crossings in all coordinates changed their barriers by about 20% of their mean, and lowered 5 by over 0.1 eV. In a small cell, VASP's HSE06 repeated 172 sums of the two relaxation energies to 0.3% of their mean in the wider gaps, and to 0.5% in the narrower. In one more it ended in another electronic state, and was 55% higher. A barrier that rests on an extended curve is rough. Searching 47 defects again, with three times the random moves, found a state that was over 0.1 eV lower at 5 of their 154 stable charges (3%), all in oxides.", "definitions": "Q is the mass-weighted distance along the straight line from the higher charge's minimum (x = 0) to the lower's (x = 1). A charge's relaxation energy is its energy at the other's structure above its own minimum. Its phonon energy is from the cell's curvature along Q about that minimum, and its Huang–Rhys factor counts the phonons in its relaxation. A barrier on the curves is the least classical energy at which the two states meet, with the carrier at its band's edge. Tunnelling or a crossing off the line can make a real activation energy far lower, and a repulsive centre's field adds to it. Marcus's is (released − λ)²/4λ, for the mean relaxation energy λ, where the two are within twofold. A capture is inverted if it releases more than the final charge's relaxation energy. Light's energies are vertical ones, between the level and that band's edge. They're given where they lie in the gap and both charges keep the carrier on the defect, and don't show that it glows. A width is at half height, for a Gaussian. It takes one vibration along the line for all those in the cell, and so is narrower than they would give wherever soft and stiff ones both take part. A cross-section is for direct capture by many phonons alone, into one final structure, and is the coefficient over √(3kT/m), with the density-of-states mass. It leaves out capture through excited or hydrogen-like states, other vibrations, Auger capture and light, so a real one can be far larger. The carrier is taken to be in its band, though many oxides trap holes by themselves. A host's atom between the sites, with an empty site beside it, has sometimes just swung aside by about 1 Å, with its bonds whole. A small v is a vacancy.", "notes_with_values_in_HSE06_unless_they_name_another_method": ["Some of these results are doubtful; see the notes after them."], "band_gap_eV": {"HSE06": 8.11, "DD-r²SCAN": 10.15, "HISS": 9.45, "r²SCAN": 7.15}, "level_above_valence_band_eV": {"HSE06": 3.25, "DD-r²SCAN": 4.14, "HISS": 3.79, "r²SCAN": 2.51}, "distance_between_the_minima_u½Å": {"HSE06": 1.47, "DD-r²SCAN": 1.48, "HISS": 1.47, "r²SCAN": 1.44}, "longest_move_of_an_atom_Å": {"HSE06": 0.18, "DD-r²SCAN": 0.18, "HISS": 0.18, "r²SCAN": 0.18}, "part_of_each_relaxation_energy_from_ions_beyond_the_cell_eV": 0.39, "states": [{"charge": 3, "net_spin_μB": 0, "structure_in_HSE06": "One Rh lies between the sites, with 6 O at 1.98 Å and 2 Al at 2.31 Å.", "relaxation_energy_eV": {"HSE06": 1.62, "DD-r²SCAN": 1.71, "HISS": 1.72, "r²SCAN": 1.52}, "phonon_energy_meV": {"HSE06": 73, "DD-r²SCAN": 75, "HISS": 76, "r²SCAN": 71}, "Huang_Rhys_factor": {"HSE06": 20.0, "DD-r²SCAN": 21.0, "HISS": 21.0, "r²SCAN": 19.0}}, {"charge": 2, "net_spin_μB": 1, "structure_in_HSE06": "One Rh lies between the sites, with 6 O at 2.02 to 2.16 Å and 2 Al at 2.28 Å.", "relaxation_energy_eV": {"HSE06": 1.71, "DD-r²SCAN": 1.81, "HISS": 1.82, "r²SCAN": 1.61}, "phonon_energy_meV": {"HSE06": 70, "DD-r²SCAN": 72, "HISS": 72, "r²SCAN": 69}, "Huang_Rhys_factor": {"HSE06": 22.0, "DD-r²SCAN": 23.0, "HISS": 23.0, "r²SCAN": 21.0}}], "electron_capture": {"reaction": "Rh_i(+3) + e⁻ → Rh_i(+2)", "centre": "attractive", "energy_released_eV": {"HSE06": 4.87, "DD-r²SCAN": 6.01, "HISS": 5.66, "r²SCAN": 4.64}, "barrier_rests_on_an_extended_curve_in": "HSE06, DD-r²SCAN, HISS and r²SCAN", "barrier_on_the_curves_eV": {"DD-r²SCAN": "over 2.5", "HISS": "over 2.5"}, "Marcus's_barrier_eV": {"HSE06": 1.54, "DD-r²SCAN": "over 2.5", "HISS": 2.14, "r²SCAN": 1.51}, "emitted_light_eV": {"HSE06": 3.16, "DD-r²SCAN": 4.21, "HISS": 3.84, "r²SCAN": 3.03}, "its_width_at_0_K_eV": {"HSE06": 0.82, "DD-r²SCAN": 0.85, "HISS": 0.86, "r²SCAN": 0.8}, "absorbed_light_that_frees_the_carrier_eV": {"HSE06": 6.49, "DD-r²SCAN": 7.73, "HISS": 7.38, "r²SCAN": 6.16}, "doubts_on_the_cross_section": "An attractive centre often captures much faster through its hydrogen-like states.", "direct_multiphonon_cross_section_at_300_K_cm²": {"HSE06": 2.9e-23, "DD-r²SCAN": "under 1e-24", "HISS": "under 1e-24", "r²SCAN": 6.4e-23}, "in_HSE06": {"coupling_eV_per_u½Å": 0.12, "coupling_taken_at": "Rh_i(+2)", "Sommerfeld_factor_at_300_K": 30.0, "coefficient_at_300_K_cm³_per_s": 5.5e-16, "cross_section_cm²": {"150 K": 2.3e-23, "450 K": 1.2e-22}, "its_activation_energy_near_300_K_eV": 0.06}}, "hole_capture": {"reaction": "Rh_i(+2) + h⁺ → Rh_i(+3)", "centre": "repulsive", "energy_released_eV": {"HSE06": 3.25, "DD-r²SCAN": 4.14, "HISS": 3.79, "r²SCAN": 2.51}, "Marcus's_barrier_eV": {"HSE06": 0.38, "DD-r²SCAN": 0.8, "HISS": 0.58, "r²SCAN": 0.14}, "emitted_light_eV": {"HSE06": 1.63, "DD-r²SCAN": 2.42, "HISS": 2.06, "r²SCAN": 0.99}, "its_width_at_0_K_eV": {"HSE06": 0.81, "DD-r²SCAN": 0.84, "HISS": 0.84, "r²SCAN": 0.78}, "absorbed_light_that_frees_the_carrier_eV": {"HSE06": 4.96, "DD-r²SCAN": 5.94, "HISS": 5.6, "r²SCAN": 4.12}, "doubts_on_the_cross_section": "The coupling along the line is very weak, as it is where symmetry forbids it, so other vibrations, or a band just past the edge, may carry the capture. A point charge overstates the repulsion of so heavy or weakly screened a carrier.", "direct_multiphonon_cross_section_at_300_K_cm²": {"HSE06": "under 1e-24", "DD-r²SCAN": "under 1e-24", "HISS": "under 1e-24", "r²SCAN": "under 1e-24"}, "in_HSE06": {"coupling_eV_per_u½Å": 0.0, "coupling_taken_at": "Rh_i(+2)", "Sommerfeld_factor_at_300_K": 5.9e-06}}, "agreement_between_methods": {"the_level_lies": {"in the gap's lower half": "HSE06, DD-r²SCAN, HISS and r²SCAN"}, "the_lower_barrier_on_the_curves_is": {"the hole's": "HSE06, DD-r²SCAN, HISS and r²SCAN"}, "the_electron's_capture_is": {"inverted": "HSE06, DD-r²SCAN, HISS and r²SCAN"}, "the_hole's_capture_is": {"inverted": "HSE06, DD-r²SCAN, HISS and r²SCAN"}, "range_of_λ_among_the_hybrids_as_percent_of_its_mean": 6}, "atoms_in_HSE06": {"orbital_that_takes_the_carrier": "By Löwdin's projections at x = 0.5 and one k-point, which can make like atoms differ, it has 57% on Rh1 (mostly d), 13% on O2 (mostly p) and 13% on O5 (mostly p), and 0% on the half of the atoms that is furthest from the defect.", "bonds_and_near_distances_that_change_most_Å_from_+3_to_+2": ["O2–Rh1 1.977 → 2.156", "O5–Rh1 1.977 → 2.156", "O2–Al6 2.088 → 1.935", "O5–Al3 2.088 → 1.935", "O3–Al5 2.088 → 2.014", "O6–Al4 2.088 → 2.014"], "columns": "atom | place at x = 0, in Å from the defect's middle | move to x = 1, in Å | moments at x = 0 and 1, in μB | Bader charges likewise", "nearest_atoms": ["Rh1 | 0.00 0.00 0.00 | 0.00 0.00 0.00 | 0.00 0.69 | 1.14 0.75", "O1 | -0.85 1.41 1.10 | -0.04 0.03 0.00 | 0.00 0.01 | -1.51 -1.55", "O2 | -0.79 -1.44 1.10 | -0.05 -0.13 0.11 | 0.00 0.11 | -1.51 -1.62", "O3 | 1.64 0.03 1.10 | 0.04 0.02 0.01 | 0.00 0.01 | -1.51 -1.55", "O4 | 0.85 -1.41 -1.10 | 0.04 -0.03 0.00 | 0.00 0.01 | -1.51 -1.55", "O5 | 0.79 1.44 -1.10 | 0.05 0.13 -0.11 | 0.00 0.11 | -1.51 -1.62", "O6 | -1.64 -0.03 -1.10 | -0.04 -0.02 -0.01 | 0.00 0.01 | -1.51 -1.55", "Al1 | 0.00 0.00 -2.31 | 0.02 0.05 0.03 | 0.00 0.00 | 2.57 2.57", "Al2 | 0.00 0.00 2.31 | -0.02 -0.04 -0.03 | 0.00 0.00 | 2.58 2.57", "Al3 | -0.02 2.81 -2.45 | 0.03 0.00 0.00 | 0.00 0.01 | 2.59 2.59", "Al4 | -2.42 -1.42 -2.45 | 0.02 0.02 0.03 | 0.00 0.00 | 2.59 2.59", "Al5 | 2.42 1.42 2.45 | -0.02 -0.02 -0.03 | 0.00 0.00 | 2.59 2.59", "Al6 | 0.02 -2.81 2.45 | -0.03 0.00 0.00 | 0.00 0.01 | 2.59 2.59"]}, "curves_in_HSE06": {"columns": "x | Q in u½Å | the cell's energy in eV above its own minimum, of Rh_i(+3) | of Rh_i(+2). Brackets mark a point that the curve leaves out, as one charge's electrons are changing their state there or before it, and a dash one that wasn't obtained.", "points": ["-1.25 | -1.84 | 2.628 | –", "-0.95 | -1.39 | 1.422 | –", "-0.64 | -0.94 | 0.618 | –", "-0.33 | -0.48 | 0.154 | (1.974)", "0.00 | 0.00 | 0.000 | 1.313", "0.25 | 0.37 | 0.083 | 0.730", "0.50 | 0.73 | 0.323 | 0.320", "0.75 | 1.10 | 0.707 | 0.079", "1.00 | 1.47 | 1.224 | 0.000", "1.33 | 1.95 | 2.103 | 0.136", "1.70 | 2.49 | 3.309 | 0.597", "2.07 | 3.03 | 4.778 | 1.400", "2.46 | 3.60 | 6.539 | 2.604"]}, "host_crystal": {"primitive_cell_Å": ["-4.7596 0.0000 0.0000", "2.3798 -4.1219 0.0000", "-2.3798 1.3740 4.3321"], "supercell_matrix": [[-2, -3, -1], [0, 2, -1], [3, 0, -1]], "nearest_image_Å": 12.7, "means_over_directions_in_r²SCAN": {"optical_permittivity": 3.1, "static_permittivity": 10.1, "mean_longitudinal_optical_phonon_meV": 108}, "masses_of_one_band_and_valley_in_HSE06": {"electron": {"density_of_states": 0.38, "harmonic_mean": 0.38}, "hole": {"density_of_states": 2.1, "harmonic_mean": 0.9}}}, "notes_on_the_results": {"notes_with_values_in_HSE06_unless_they_name_another_method": ["This Rh_i(+3) lies 0.13 eV above the lowest that was found at that charge, and so is metastable. The level between the two charges' lowest states is at 3.37 eV from the valence band's edge."]}, "run_times": ["HSE06 relaxation and search for lower electronic states in our DFT code, 4 runs (191 atoms): 22 to 42 s each on one H200.", "HSE06 in our DFT code: both charges' relaxations, the points of both curves, and the searches for lower electronic states (191 atoms): 150 s on one H200.", "HSE06 relaxation of the perfect supercell, and band edges in the primitive cell, in our DFT code (190 atoms): 22 s on one H200.", "HSE06 electron–phonon couplings with the band edges in our DFT code (191 atoms): 71 s on one H200.", "DD-r²SCAN in our DFT code: both charges' relaxations, the points of both curves, and the searches for lower electronic states (191 atoms): 211 s on one H200.", "DD-r²SCAN relaxation of the perfect supercell, and band edges in the primitive cell, in our DFT code (190 atoms): 14 s on one H200.", "HISS in our DFT code: both charges' relaxations, the points of both curves, and the searches for lower electronic states (191 atoms): 255 s on one H200.", "HISS relaxation of the perfect supercell, and band edges in the primitive cell, in our DFT code (190 atoms): 28 s on one H200.", "r²SCAN in our DFT code: both charges' relaxations, the points of both curves, and the searches for lower electronic states (191 atoms): 539 s on 32 vCPUs (Intel Xeon).", "r²SCAN relaxation of the perfect supercell, and band edges in the primitive cell, in our DFT code (190 atoms): 12 s on 32 vCPUs (AMD EPYC)."]}